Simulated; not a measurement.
{"formula": "Sr2ICl3", "space_group": "Amm2", "property": "orbital make-up of the electronic states", "method": {"name": "r²SCAN+rVV10, with Löwdin's projections of the states", "program": "our DFT code", "known_error": "In our tests on 61 crystals, our DFT code and VASP agreed within 0.05 eV on a centre and 1 point on a share nine times in ten, but another choice of orbitals often changes a share by 10 to 60% of itself, and typically moves a centre by 0.1 eV, or by 0.3 for an early metal's d and 0.7 for a metal's p."}, "notes": ["Our DFT code projects the states on free atoms' orbitals, made orthogonal by Löwdin's method, and our own script averages over energy, so counts and shares are approximate.", "A shell's centre is the mean energy of the middle 80% of its filled states, over all its element's atoms, and its marks are the means around their 10% and 90% points. Its count includes its share of the bonds, so a formally empty shell has one too.", "Energies are from the valence-band top, and states are counted down to −17 eV. A shell may have gaps between its marks, so its centre is a mean and needn't be a level. Weight in a distant band can pull a mark far out, and the centre too.", "The shares of the highest filled and the lowest empty state are means over any states that are degenerate with them. Those within 0.3 eV can differ, since a flatter band nearby can outweigh that state.", "The empty d shell of Sr is projected on for the shares, and not for the counts.", "The d shell of Sr is wide enough to take in part of the neighbours' states, so its weight in the filled states can be too high.", "These states are calculated without spin–orbit coupling, which would split I 5p.", "The remaining notes are on the crystal's structure and ground state.", "The gap of a halide in r²SCAN+rVV10 is typically 25 to 35% too narrow, by our tests.", "With spin–orbit coupling a gap in r²SCAN+rVV10 is usually too narrow, so it needn't be nearer the real one than the gap without."], "caution": "Some of these results are doubtful; see the notes after them.", "values": {"filled_shells": {"I 5p": {"electrons_per_atom": 5.8, "centre_eV": -0.57, "lower_mark_eV": -1.5, "upper_mark_eV": -0.1}, "Cl 3p": {"electrons_per_atom": 5.8, "centre_eV": -2.13, "lower_mark_eV": -2.8, "upper_mark_eV": -1.5}}, "shares_within_0.3_eV_of_the_valence_band_top_percent": {"I 5p": 87, "Cl 3p": 8, "Sr 4d": 4, "the rest": 1}, "shares_within_0.3_eV_of_the_conduction_band_bottom_percent": {"Sr 4d": 22, "Cl 3p": 2, "I 5p": 1, "the rest": 76}, "shares_of_the_highest_filled_state_percent": {"I 5p": 79, "Cl 3p": 19, "Sr 4d": 2}, "shares_of_the_lowest_empty_state_percent": {"Sr 4d": 14, "the rest": 86}}, "structure": {"cell": {"a": 4.571, "b": 9.265, "c": 10.232}, "sites": [["Sr", "2a", 0, 0, 0], ["Sr", "2b", 0.5, 0, 0.4558], ["I", "2a", 0, 0, 0.6822], ["Cl", "2a", 0, 0, 0.2827], ["Cl", "4e", 0.5, 0.1927, 0.99]], "relaxed_in": "r²SCAN+rVV10", "starting_structure": "a calculated one from the Alexandria database"}, "ground_state": {"method": "r²SCAN+rVV10", "program": "our DFT code", "energy_above_hull_meV_per_atom": 94, "magnetic_order": "none"}, "notes_on_the_results": {"notes": ["The rest of the states lies in shells that aren't named, such as most elements' outer s, or in no orbital, as between the atoms. At the conduction-band bottom it is so large that the named shells are a poor description. Most metals' empty p shells aren't projected on, so their neighbours' counts and shares take in part of that weight."]}, "run_times": {"this_property": ["Our DFT code, r²SCAN+rVV10 single point with density of states, 2 runs (6 atoms, 96 k-points, 768-point k-mesh for the density of states): 15 to 26 s each on 16 vCPUs.", "Of these, the runs added for the analysis of the shells (methods run: r²SCAN+rVV10) used 4.0 vCPU-minutes.", "Of these, the runs added for the analysis of the band edges (methods run: r²SCAN+rVV10) used 6.9 vCPU-minutes.", "A calculation may also rest on runs that weren't added for it."]}}